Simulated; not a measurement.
{"formula": "Ag2GeS3", "space_group": "Imm2", "property": "band gap under pressure", "method": {"name": "r²SCAN, from cells of slightly less and more volume with the shape and atoms relaxed, at 0 K", "program": "dft", "known_error": "In our tests of r²SCAN on nine mostly stiff crystals without moments, the gap's dE/d ln V was on average 1.0 eV from the measured one and its dE/dP 7 meV per GPa, though a soft crystal's error per GPa can be many times that."}, "notes": ["The remaining notes are on the crystal's structure and ground state.", "r²SCAN puts Cu's and Ag's filled d levels too high, so such a compound's gap is typically 0.6 to 1.1 eV too narrow, and can close."], "caution": "The crystal's structure or ground state is in some doubt; see the notes after the results.", "values": {"gap_slope_with_pressure_meV_per_GPa": 47.0, "gap_slope_with_log_volume_eV": -2.65, "least_direct_gap_slope_with_log_volume_eV": -2.28, "hydrostatic_bulk_modulus_GPa": 56.5}, "structure": {"cell": {"a": 3.761, "b": 11.754, "c": 6.039}, "sites": [["Ag", "4d", 0, 0.342, 0], ["Ge", "2a", 0, 0, 0.028], ["S", "2b", 0, 0.5, 0.2902], ["S", "4d", 0, 0.1575, 0.2161]], "relaxed_in": "r²SCAN", "starting_structure": "a calculated one from the Alexandria database"}, "ground_state": {"method": "r²SCAN", "program": "dft", "energy_above_hull_meV_per_atom": 28, "band_gap_eV": 0.15, "magnetic_order": "none"}, "notes_on_the_results": {"notes": ["With 1% less and more volume (steps of 0.01 in ln V), and the shape and atoms relaxed, the pressure changes by +0.57 and −0.56 GPa, which is a bulk modulus of 56.5 GPa. Each 1% of volume changes a by 0.51%, b by 0.44% and c by 0.05%.", "The r²SCAN gap changes by +28 meV when squeezed and by −25 meV when stretched, so dE/d ln V is −2.65 eV and dE/dP is 47.0 meV per GPa.", "The least direct gap changes by +23 meV when squeezed and by −22 meV when stretched, so its dE/d ln V is −2.28 eV and its dE/dP is 40.4 meV per GPa.", "The remaining notes are on the crystal's structure and ground state.", "The crystal lies 28 meV per atom above another structure of this formula, one from our own calculations in space group Cc.", "Another structure of this formula, one from the Materials Project in space group Cmc2_1, lies 22 meV per atom below the crystal."]}, "run_times": {"this_property": ["r²SCAN relaxation in a fixed cell, 8 runs (6 atoms, 288 k-points): from 16 s (1 step) to 45 s (5 steps) on 4 vCPUs (AMD EPYC), summing to 4.5 min.", "r²SCAN single point with band energies, 3 runs (6 atoms, bands at 175 k-points): from 24 s to 26 s (both of those: 160 k-points) on 4 vCPUs (AMD EPYC), summing to 75 s.", "Together these used 23 vCPU-minutes."]}}